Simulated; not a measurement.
{"formula": "TiNi2P2", "space_group": "P-3m1", "property": "plasma frequency and Fermi velocity", "method": {"name": "r²SCAN", "program": "The DFT code and BoltzTraP2 26.3.1", "known_error": "In our tests on 28 metals, its plasma frequencies missed the measured ones by 13% in the median and were mostly too high, most of all in the magnets Fe and FeSn, at 1.7 and 2.6 times the measured."}, "notes": ["BoltzTraP2 interpolated the bands from 1171 irreducible k-points. The sums over the Fermi surface are at 300 K, without spin–orbit coupling. The plasma frequency is Drude's, unscreened. All electrons are taken to have one mean free path λ, which isn't calculated. Correlations that make electrons heavier are left out.", "These are the figures of the magnetic order that is given, and can change much with that order."], "caution": "The crystal's structure or ground state is in some doubt; see the notes after the results.", "structure": {"cell": {"a": 3.631, "c": 5.796}, "sites": [["Ti", "1a", 0, 0, 0], ["Ni", "2d", "1/3", "2/3", 0.3596], ["P", "2d", "1/3", "2/3", 0.747]], "relaxed_in": "r²SCAN", "starting_structure": "a calculated one from the Alexandria database"}, "values": {"plasma_frequency_eV": 4.03, "rms_fermi_velocity_1e5_m_per_s": 3.93, "resistivity_times_mean_free_path_1e-16_ohm_m2": 13.0, "lowest_plasma_frequency_eV": 3.84, "highest_plasma_frequency_eV": 4.39, "resistivity_times_mean_free_path_along_best_axis_1e-16_ohm_m2": 11.3, "resistivity_times_mean_free_path_along_worst_axis_1e-16_ohm_m2": 14.1}, "ground_state": {"method": "r²SCAN", "program": "dft", "energy_above_hull_meV_per_atom": 15, "magnetic_order": "antiferromagnetic"}, "notes_on_the_results": {"notes": ["The plasma frequency is 3.84 eV in the ab plane and 4.39 along c, with a root mean square of 4.03. On their own k-mesh, these sums have 0.53 states per eV and atom at the Fermi level.", "The resistivity times λ is 14.1 × 10⁻¹⁶ Ω m² in the ab plane and 11.3 along c, with a harmonic mean of 13.0.", "The remaining notes are on the crystal's structure and ground state.", "DFT often gives a metal weak moments that the real one lacks, so this one's may not be real."]}, "run_times": {"this_property": ["r²SCAN single point with band energies, 8 runs (10 atoms, 882 k-points, spin-polarised): from 15 s (bands at 77 k-points) to 34 s (bands at 585 k-points) on 16 vCPUs, summing to 3.8 min.", "BoltzTraP2, band interpolation and Boltzmann transport, 4 runs (10 atoms, 12 bands): from 6 s (77 irreducible k-points) to 13 s (1,171 irreducible k-points) on 4 vCPUs (Intel Xeon), summing to 32 s.", "Together these used 63 vCPU-minutes."]}}